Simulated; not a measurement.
{"formula": "CuZn", "space_group": "Pnma", "property": "electric field gradients and quadrupole couplings", "method": {"name": "r²SCAN", "program": "dft", "known_error": "In our tests on 74 crystals, 83 quadrupole couplings of various elements lay typically 10% from the measured ones, and within 25% four times in five, though small ones can be far off."}, "notes": ["The gradients are for atoms at rest. Vzz is the tensor's principal value of largest size. A coupling is the size of eQVzz/h, for the isotope's tabulated quadrupole moment Q (Stone, IAEA, INDC(NDS)-0833, 2021)."], "caution": "Some of these results are doubtful; see the notes after them.", "structure": {"cell": {"a": 4.583, "b": 4.223, "c": 5.144}, "sites": [["Cu", "4c", 0.0874, 0.25, 0.1261], ["Zn", "4c", 0.0953, 0.25, 0.6242]], "relaxed_in": "r²SCAN", "starting_structure": "a calculated one from the Alexandria database"}, "values": {"sites": {"Cu": {"Vzz_1e21_V_per_m2": -0.93, "asymmetry": 0.67, "Vzz_axis": "at 57° to its shortest bond (to Zn)", "isotope": "63Cu", "quadrupole_coupling_size_MHz": 4.97, "highest_NQR_line_MHz": 2.66}, "Zn": {"Vzz_1e21_V_per_m2": 0.67, "asymmetry": 0.22, "isotope": "67Zn", "quadrupole_coupling_size_MHz": 1.97, "highest_NQR_line_MHz": 0.585}}}, "ground_state": {"method": "r²SCAN", "program": "dft", "energy_above_hull_meV_per_atom": 9, "magnetic_order": "none"}, "notes_on_the_results": {"notes": ["At Cu, a coarser mesh of k-points changes the gradient by 9%.", "By Löwdin's projections, Cu's d orbitals hold 9.82 electrons, and dxy + dx²−y² − (dxz + dyz)/2 − dz² is 0.00, with z along the axis of Vzz. These counts move charge from anions to cations, so they compare only between sites with like neighbours, and to about 0.03 electron. A positive imbalance makes Vzz more positive, but uneven p orbitals, which aren't counted, often outweigh it.", "At Zn, a coarser mesh of k-points may change the gradient by up to a quarter, or by 0.04 × 10²¹ V/m² where it is small.", "The remaining notes are on the crystal's structure and ground state.", "Another structure of this formula, a measured one (COD 9008814) in space group Pm-3m, lies 7 meV per atom below the crystal."]}, "run_times": {"this_property": ["r²SCAN single point with electric field gradients, 2 runs (8 atoms): 19 s (1,782 k-points) and 32 s (3,744 k-points) on 16 vCPUs (Intel Xeon).", "r²SCAN single point (8 atoms, 864 k-points): 34 s on 4 vCPUs (Intel Xeon).", "Together these used 16 vCPU-minutes."]}}